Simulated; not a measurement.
{"formula": "Hf2ZrZn", "space_group": "P4mm", "property": "relaxed structure and formation energy", "method": {"name": "r²SCAN", "program": "dft", "known_error": "On alloys and other crystals with few anions or none in our tests, it missed measured formation enthalpies by 0.05 eV per atom and volumes by 1.5% on average. Its competing phases and elements may have used any of our builds. Put on one zero, their energies agreed within 0.13 meV per atom in nine of ten, but about one magnetic run in fifty ended in another state."}, "notes": ["A learned potential took the relaxation's first steps, and DFT finished it. No distortion of lower symmetry was looked for, except any that an order of spins or orbitals brings, so the crystal may be unstable against one.", "The values with spin–orbit coupling rest on a further run, with no atom moved. All the others leave it out.", "The hull is built from a list of measured and predicted phases of these elements, in the same method. Most of those were relaxed by a learned potential and then loosely by DFT, which in a few left the potential's cell as it was.", "In our tests the cohesive energies of 22 transition metals missed by 0.4 eV per atom on average, and a compound carries its elements' errors in proportion.", "The states at the Fermi level are averaged over about 0.1 eV.", "A label such as Hf1 counts that element's sites, in the structure's order.", "The formation energy is relative to hcp Hf, ω-Zr (lower in r²SCAN than its usual form) and hcp Zn.", "Our list of phases has no other structure of this formula, so none was compared."], "values": {"formation_energy_eV_per_atom": -0.131, "energy_above_hull_meV_per_atom": 32, "cohesive_energy_eV_per_atom": 5.1, "band_gap_eV": 0.0, "states_at_fermi_level_per_eV_per_atom": 0.9, "unenhanced_sommerfeld_coefficient_mJ_per_K2_per_mol_of_atoms": 2.11, "density_g_per_cm3": 10.4, "volume_Å3_per_atom": 20.5, "magnetic_order": "none", "formation_energy_with_spin_orbit_eV_per_atom": -0.133, "band_gap_with_spin_orbit_eV": 0.0, "states_at_fermi_level_with_spin_orbit_per_eV_per_atom": 0.91, "dimensions_of_bonding": 3, "is_polar": true, "nearest_neighbours_Å": {"Hf–Zn": 2.89, "Zr–Zn": 2.93, "Hf–Hf": 3.11}, "neighbours": {"Hf1": "4 Zn at 2.89 Å, 8 Hf (4 at 3.11 and 4 at 3.19 Å) and 1 Zr at 3.66 Å", "Hf2": "8 Hf (4 at 3.11 and 4 at 3.19 Å) and 4 Zr at 3.19 Å [cuboctahedron]", "Zr": "4 Zn at 2.93 Å, 5 Hf (4 at 3.19 and 1 at 3.66 Å) and 4 Zr at 3.19 Å", "Zn": "4 Hf at 2.89 Å, 4 Zr at 2.93 Å and 4 Zn at 3.19 Å [cuboctahedron]"}, "lowest_mixture_of_other_formulas": [{"formula": "Hf2Zn", "space_group": "I4/mmm", "share_of_atoms": 0.6, "formation_energy_eV_per_atom": -0.202, "structure_is_from": "the Materials Project"}, {"formula": "HfZr2", "space_group": "P6/mmm", "share_of_atoms": 0.3, "formation_energy_eV_per_atom": -0.03, "structure_is_from": "OQMD"}, {"formula": "ZrZn", "space_group": "Pm-3m", "share_of_atoms": 0.1, "formation_energy_eV_per_atom": -0.322, "structure_is_from": "the Materials Project"}], "energy_above_that_mixture_meV_per_atom": 32}, "structure": {"cell": {"a": 3.193, "c": 8.044}, "sites": [["Hf", "1a", 0, 0, 0], ["Hf", "1b", 0.5, 0.5, 0.2655], ["Zr", "1a", 0, 0, 0.5448], ["Zn", "1b", 0.5, 0.5, 0.7765]], "relaxed_in": "r²SCAN", "before_relaxation": {"source": "a calculated one from the Open Quantum Materials Database", "space_group": "P4mm", "cell": {"a": 3.172, "c": 8.185}, "sites": [["Hf", "1a", 0, 0, 0], ["Hf", "1b", 0.5, 0.5, 0.2628], ["Zr", "1a", 0, 0, 0.5387], ["Zn", "1b", 0.5, 0.5, 0.7728]]}}, "notes_on_the_results": {"notes": ["No lower state came from starting with parallel or opposed spins."]}, "run_times": {"relaxation_and_ground_state": ["The learned potential PET-MAD, first guess at the structure, which DFT may not use (4 atoms): 9 s on 4 vCPUs (AMD EPYC).", "r²SCAN single point, 16 runs: from 7 s (4 atoms, 100 k-points, spin-polarised) to 31 s (8 atoms, 256 k-points, spin-polarised, light settings) on 4 vCPUs (AMD EPYC), summing to 4.3 min.", "r²SCAN relaxation (4 atoms, 432 k-points, 5 steps): 16 s on 4 vCPUs (AMD EPYC).", "r²SCAN relaxation (4 atoms, 2,560 k-points, 5 steps): 15 s on 16 vCPUs (AMD EPYC).", "r²SCAN single point with band energies (4 atoms, 576 k-points, bands at 256 k-points): 22 s on 4 vCPUs (AMD EPYC).", "r²SCAN single point with density of states (4 atoms, 2,000 k-points): 27 s on 4 vCPUs (AMD EPYC).", "r²SCAN+SOC single point with density of states (4 atoms, 2,000 k-points): 28 s on 16 vCPUs (AMD EPYC).", "Together these used 34 vCPU-minutes."]}}